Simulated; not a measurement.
{"formula": "Sc3HfPt4", "space_group": "Pmmm", "property": "Bader charges", "method": {"name": "r²SCAN, with Bader's analysis of the density", "program": "our DFT code", "known_error": "In our tests on over 100 crystals, our DFT code's and VASP's mean charges of an element differed by 0.01 e in the median, and by about 0.3 e at most, in perchlorates, where our DFT code's match a calculation with all the electrons."}, "notes": ["Sites are numbered by element in the order of the structure's list, and are given only where an element's atoms differ by 0.05 e or more.", "A Bader charge is not an oxidation state: in a salt it's usually smaller, and in an alloy it also counts how the atoms share the space.", "Our own script averages the atoms' charges, and gives any maximum of the density on a bond between two like atoms of a non-metal or metalloid to those atoms.", "Electrons between the atoms, as in an electride, count as an atom's unless the density has a maximum there.", "The values leave out spin–orbit coupling."], "structure": {"cell": {"a": 3.295, "b": 4.654, "c": 9.365}, "sites": [["Sc", "1a", 0, 0, 0], ["Sc", "2r", 0, 0.5, 0.2452], ["Hf", "1c", 0, 0, 0.5], ["Pt", "1f", 0.5, 0.5, 0], ["Pt", "1h", 0.5, 0.5, 0.5], ["Pt", "2s", 0.5, 0, 0.2607]], "relaxed_in": "r²SCAN", "starting_structure": "a calculated one from the Alexandria database"}, "values": {"mean_charges_e": {"Sc": 1.68, "Hf": 1.86, "Pt": -1.73}, "charges_of_unlike_sites_e": {"Pt1": -1.77, "Pt2": -1.68, "Pt3": -1.73}, "mean_basin_volumes_Å3": {"Sc": 10.2, "Hf": 12.5, "Pt": 25.1}}, "ground_state": {"method": "r²SCAN", "program": "our DFT code", "energy_above_hull_meV_per_atom": 58, "magnetic_order": "none"}, "run_times": {"this_property": ["Our DFT code, r²SCAN single point with Bader charges (8 atoms, 616 k-points): 36 s on 4 vCPUs (AMD EPYC)."]}}